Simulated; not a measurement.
{"fragment": "SiCl", "formula": "SiCl", "covered_by": "Si*, 16 in the cell, or 14.3 a nm²", "face": "Mo(110)", "about": "Part of a network of reactions for the thermal atomic layer deposition of Mo on itself. The slab was cut from the crystal at rev-vdW-DF2's lattice (a = 3.149 Å), and is 6.7 Å thick, with its lowest 50% of atoms held. In rev-vdW-DF2's tests of this slab with Cl, CO and an adatom, a finer k-mesh than the energies' moved an energy of adsorption by up to 0.03 eV (1.5%), a wider cell (where the site was the same) by 0.02 eV (0.8%), and more held layers by 0.02 eV (0.9%), where the percentages are of those energies' mean size. ", "method": "Plane-wave PAW DFT in our DFT code. rev-vdW-DF2 made the structures and vibrations, from starts that learned potentials proposed, and r²SCAN+rVV10, optB88-vdW and RPBE are single points on those structures. optB88-vdW is close kin to rev-vdW-DF2, so their agreement shows little. RPBE has no dispersion, so it binds large fragments too weakly, to the slab and to each other. A star marks what is adsorbed. Energies are electronic, with no zero-point energy unless they say so. PET-MAD ran with D3 dispersion. The slab is Mo64, with its lowest 32 atoms held, in a cell of 1.12 nm² by 25 Å, with a dipole correction. Its k-mesh is 2×2 shifted for structures and 3×3 for energies, which are extrapolated from a Gaussian smearing of 0.2 eV. Each energy had a search for lower electronic states. rev-vdW-DF2's also tested for a magnet, and the other methods have spin only where it found one. In a bond or a structure the slab's atoms are marked (s) and the layer's (l), and z is from the slab's highest atom under the layer alone. Atoms count as bonded within 1.22 times the sum of their covalent radii plus 0.1 Å, and hollows of different stacking aren't told apart. Wavenumbers are with the slab held still, so by the reduced mass the stretch of a bond to one of its atoms is too low, by up to about half where that atom is much the lighter. The layer is held still too, so the stretch of a heavy atom's bond to one of its light atoms can be several times too low. The layer serves as the surface. Its atoms stay near their places in the lowest arrangement found in which all touch the slab, and none of the slab's moves by over about 1.8 Å. Each energy is taken against that layer alone. Whatever the equation names is added to the whole layer. Whether such a layer would form, or last at a process's temperature, isn't tested here.", "the_layer_alone_in_rev-vdW-DF2": {"copies_by_their_bonds": {"Si to 3 Mo": 9, "Si to 4 Mo": 5, "Si to 2 Mo": 2}, "contacts_of_bonding_length_between_copies": {"Si–Si": 26}}, "known_errors": ["Against 9 binding energies of H, O and small molecules on Ru, Rh and Ir, derived from measurements, the mean absolute error was 0.33 eV (29% of the mean size) in rev-vdW-DF2, 0.49 (43%) in r²SCAN+rVV10, 0.33 (29%) in optB88-vdW and 0.29 (25%) in RPBE. In rev-vdW-DF2, all of them were too strong. RPBE's error is mostly that of NH₃ and two alkanes, which it binds too weakly or not at all. In rev-vdW-DF2, 7 differences between them of over 0.2 eV (0.61 on average) were 25% off, and 100% had the right sign. So rev-vdW-DF2 missed our pass mark (0.2 eV and 25%, with differences under 50% off and 85% right in sign). Trends between faces are barely tested. No measured case had a halogen, a precursor or a large ligand, or was on Mo or a compound.", "That check is of clean faces. Among spectators only two values were checked, water's binding among O on Ru and CO's barrier to burning among O on Rh (with 0.44 of a layer, against the measured 0.5), and the mean absolute error was 0.18 eV (20% of the mean size) in rev-vdW-DF2, 0.33 (37%) in r²SCAN+rVV10, 0.18 (21%) in optB88-vdW and 0.27 (30%) in RPBE. These are too few for a pass.", "A lower arrangement may exist. A fragment that is no step's reactant has seldom had such a start.", "Of 161 random states and tops on covered faces, a search twice as long from another seed found one lower by over 0.1 eV for 29 (18%), by 1.12 eV at most, and only a higher one for 25. It found one for 1 of the 2 that had none.", "In 14 random cases with no spin in the narrower cells, VASP's r²SCAN+rVV10 gave the saddles' heights over their two ends within 0.008 eV of this program's on average (1.0% of their mean size), and 0.04 eV at worst."], "search": "The learned potential PET-MAD relaxed 40 starts, and then 16 changes to the lowest. Another learned potential relaxed the lowest again, with more starts. DFT relaxed 5 of the proposed structures.", "reaction": "SiH4(g) + HCl(g) → SiCl* + 2.5 H2(g)", "its_energy_eV": {"covered": {"rev-vdW-DF2": -1.19, "r²SCAN+rVV10": -1.29, "optB88-vdW": -1.06, "RPBE": -0.78, "range": "0.51 eV, 47% of their mean size (0.23 eV without RPBE)", "signs": "agree"}, "clean": {"rev-vdW-DF2": -2.44, "r²SCAN+rVV10": -2.59, "optB88-vdW": -2.38, "RPBE": -2.03}}, "rise_from_the_clean_face_eV": {"rev-vdW-DF2": 1.26, "r²SCAN+rVV10": 1.3, "optB88-vdW": 1.32, "RPBE": 1.25, "range": "0.07 eV, 5% of their mean size (0.06 eV without RPBE)", "signs": "agree"}, "in_rev-vdW-DF2": {"bonded": "Si to 3 Si", "bonded_on_the_clean_face": "Si to 4 Mo", "bonds_to_the_slab_Å": {"Si1–Si(l)": [2.33, 2.34, 2.36]}, "own_bonds_Å": {"Si1–Cl2": 2.07}, "bader_charge_e": 0.03, "bader_charges_e": {"Si1": 0.75, "Cl2": -0.73}, "work_function_eV": {"the_layer_alone": 4.97, "with_it": 4.94}, "wavenumbers_cm-1": "59 63 185 241 312 546", "structure_Å": "Si1 0.00 0.00 3.27; Cl2 -0.02 0.03 5.34; Si(l) 0.44 1.73 1.77; Si(l) 1.47 -1.20 1.86; Si(l) -1.53 -1.06 1.85"}, "doubts": ["Some of these results are doubtful; see the notes after them."], "notes_on_the_results": {"doubts": ["In rev-vdW-DF2 2 of 3 starts of SiCl* on the clean face didn't stay as they were. The lowest of those became Cl* + Si*, 0.85 eV below the given state, which may be short-lived."]}, "run_times": ["a search for a fragment's layers with the learned potential PET-MAD (89 atoms): 1,412 s on 16 vCPUs (AMD EPYC).", "anneals by molecular dynamics, and relaxations with a learned potential, and not DFT (80 atoms): 109 s on one shared H100.", "relaxations with a learned potential, and not DFT, 2 runs (80 to 82 atoms): 2 to 6 s each on one shared H100.", "rev-vdW-DF2 relaxation of a slab in our DFT code, 10 runs (80 to 82 atoms): 51 to 338 s each on 16 vCPUs (AMD EPYC, Intel Xeon).", "rev-vdW-DF2 single point on a slab in our DFT code, with a search for lower electronic states, 5 runs (80 to 82 atoms): 26 to 808 s each on 16 vCPUs (AMD EPYC, Intel Xeon).", "a search for a fragment's poses with the learned potential PET-MAD (82 atoms): 179 s on 16 vCPUs (AMD EPYC).", "r²SCAN+rVV10 single point on a slab in our DFT code, with a search for lower electronic states, 2 runs (80 to 82 atoms): 187 to 474 s each on 16 vCPUs (AMD EPYC, Intel Xeon).", "optB88-vdW single point on a slab in our DFT code, with a search for lower electronic states, 2 runs (80 to 82 atoms): 47 to 68 s each on 16 vCPUs (AMD EPYC).", "RPBE single point on a slab in our DFT code, with a search for lower electronic states, 2 runs (80 to 82 atoms): 61 to 78 s each on 16 vCPUs (AMD EPYC).", "rev-vdW-DF2 force constants of an adsorbate by finite differences in our DFT code (82 atoms): 578 s on 16 vCPUs (Intel Xeon)."]}